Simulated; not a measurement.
{"formula": "Cu2InBS4", "space_group": "I-4", "property": "infrared spectrum", "method": {"name": "r²SCAN, from the harmonic vibrations at Γ and the Born charges", "program": "dft", "known_error": "In our tests of r²SCAN on 200 measured infrared and Raman lines of 41 crystals, half of the frequencies were within 1.6% and nine in ten within 7%, soft ones worst, but no intensity was compared with a measurement."}, "notes": ["By symmetry, the optical modes are 3A, seen in Raman spectra alone; and 6B + 6E, seen in both Raman and infrared spectra.", "Only a few kinds of bond are examined in naming a mode's motion, so it may also stretch others.", "The lines are at their harmonic, transverse frequencies. Stability away from Γ wasn't calculated. Intensities are areas, averaged over directions and for a mole of the formula as it's written. A relative one has the largest as 100, and is null where symmetry forbids the line. Brackets give the direction of the field that is absorbed. Only the main shares of the kinetic energy are given.", "The remaining notes are on the crystal's structure and ground state.", "r²SCAN puts Cu's and Ag's filled d levels too high, so such a compound's gap is typically 0.6 to 1.1 eV too narrow, and can close."], "structure": {"cell": {"a": 5.22, "c": 10.256}, "sites": [["Cu", "2a", 0, 0, 0], ["Cu", "2c", 0, 0.5, 0.25], ["In", "2b", 0, 0, 0.5], ["B", "2d", 0, 0.5, 0.75], ["S", "8g", 0.2027, 0.2654, 0.8564]], "relaxed_in": "r²SCAN", "starting_structure": "a calculated one, made by putting other elements into a structure from the Materials Project or the Crystallography Open Database and relaxing it with the learned potential PET-OMat"}, "values": {"infrared_active_lines": 12, "strongest_line_cm-1": 583, "its_intensity_km_per_mol": 1130, "total_intensity_km_per_mol": 2402, "highest_polar_longitudinal_frequency_cm-1": 606, "lines": [{"frequency_cm-1": 76, "symmetry": "E (⊥ c)", "relative_intensity": 0, "raman_active": true, "kinetic_energy": "Cu 67%, In 19%"}, {"frequency_cm-1": 102, "symmetry": "B (∥ c)", "relative_intensity": 1, "raman_active": true, "kinetic_energy": "Cu 52%, In 41%"}, {"frequency_cm-1": 108, "symmetry": "B (∥ c)", "relative_intensity": 0, "raman_active": true, "kinetic_energy": "Cu 85%"}, {"frequency_cm-1": 118, "symmetry": "E (⊥ c)", "relative_intensity": 2, "raman_active": true, "kinetic_energy": "Cu 62%, In 31%"}, {"frequency_cm-1": 189, "symmetry": "E (⊥ c)", "relative_intensity": 24, "raman_active": true, "kinetic_energy": "S 58%, Cu 28%", "motion": "stretches Cu–S"}, {"frequency_cm-1": 236, "symmetry": "B (∥ c)", "relative_intensity": 17, "raman_active": true, "kinetic_energy": "S 56%, Cu 25%", "motion": "shifts BS₄ groups"}, {"frequency_cm-1": 285, "symmetry": "E (⊥ c)", "relative_intensity": 5, "raman_active": true, "kinetic_energy": "S 86%", "motion": "turns BS₄ groups"}, {"frequency_cm-1": 305, "symmetry": "A", "relative_intensity": null, "raman_active": true, "kinetic_energy": "S 100%", "motion": "stretches Cu–S"}, {"frequency_cm-1": 311, "symmetry": "B (∥ c)", "relative_intensity": 0, "raman_active": true, "kinetic_energy": "S 94%", "motion": "bends BS₄ groups"}, {"frequency_cm-1": 325, "symmetry": "A", "relative_intensity": null, "raman_active": true, "kinetic_energy": "S 100%"}, {"frequency_cm-1": 356, "symmetry": "E (⊥ c)", "relative_intensity": 13, "raman_active": true, "kinetic_energy": "S 91%", "motion": "bends BS₄ groups"}, {"frequency_cm-1": 385, "symmetry": "B (∥ c)", "relative_intensity": 6, "raman_active": true, "kinetic_energy": "S 91%", "motion": "bends BS₄ groups"}, {"frequency_cm-1": 393, "symmetry": "A", "relative_intensity": null, "raman_active": true, "kinetic_energy": "S 100%", "motion": "stretches B–S symmetrically"}, {"frequency_cm-1": 582, "symmetry": "B (∥ c)", "relative_intensity": 45, "raman_active": true, "kinetic_energy": "B 88%", "motion": "stretches B–S antisymmetrically"}, {"frequency_cm-1": 583, "symmetry": "E (⊥ c)", "relative_intensity": 100, "raman_active": true, "kinetic_energy": "B 88%", "motion": "stretches B–S antisymmetrically"}]}, "ground_state": {"method": "r²SCAN", "program": "dft", "energy_above_hull_meV_per_atom": 27, "magnetic_order": "none"}, "notes_on_the_results": {"notes": ["The Born charges, as means over directions and each element's atoms, are 0.68 for Cu, 3.04 for In, 1.96 for B and −1.59 for S. A line's dipole needn't follow from the mean Born charges, since their principal values run from −2.39 to −0.97 for S."]}, "run_times": {"this_property": ["r²SCAN DFPT Γ-point phonons, permittivity and Born charges with their ground state (8 atoms, 5×5×5 k-mesh, further k-points of its own for the field's response): 46 s on 16 vCPUs (AMD EPYC)."]}}